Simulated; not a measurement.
{"formula": "BAs", "space_group": "F-43m", "property": "a dopant's or impurity's charge states, levels and formation energy", "of": {"defect": "Rh on B's site"}, "series": ["Guests on B's site in BAs (F-43m)", "Rh on B's site in different crystals"], "results": {"r²SCAN": {"method": {"name": "r²SCAN supercell at one k-point, searched from several starting structures in PBEsol, corrected for its size, and set against HSE06's band edges, with the energies of the states that are stable or nearly so from a larger supercell of 128 atoms at four k-points", "program": "VASP 6.6.1 for the supercells and the alignment of the band edges, and our DFT code for the host's permittivities, gap in HSE06 and competing phases, with our own scripts for the search, the relaxations and the size correction", "known_error": "As it's run here, against 33 measured levels of 4d and 5d metals on a site (21 in Si or Ge), this method was 0.18 eV off on average, or 14% of the gap (35% at worst), and mostly too high, where guessing mid-gap is 26% off. Any that it didn't find in the gap (5) count as at its edge. That passed our mark. The tests of the method as it's run here weren't blind: the calculation, and our rules for which values count, were refined after results on those cases had been seen, though nothing was fitted to them. Localised holes have come out as much as 0.8 eV too deep, which for Zn in Ga₂O₃ was 108% of the measured depth. Formation energies were checked only for 8 interstitial 3d metals in Si, and were 0.43 eV (16%) from measured ones on average, and mostly too low.", "formation_energies": "They are VASP's, all lowered by 0.05 eV, which is our DFT code's difference from it on single points at a charge of 0, each with its own elements. That is because VASP's PAW files here are lighter."}, "values": {"host_band_gap_in_HSE06_eV": 1.83, "stable_charges": [2, 1, 0, -1], "transition_levels": [{"charges": "+2/+1", "above_valence_band_eV": null, "below_conduction_band_eV": null}, {"charges": "+1/0", "rests_on": "the carrier's orbital in the distorted cell without it, which avoids self-interaction", "below_conduction_band_eV": 1.07, "kind": "hole localised at the defect"}, {"charges": "0/-1", "above_valence_band_eV": 1.52, "below_conduction_band_eV": 0.3}], "formation_energy_with_fermi_level_at_valence_band_top_eV": {"+2": 3.31, "+1": 3.39, "0": 4.14, "-1": 5.67, "-2": 8.0}, "formation_energy_with_fermi_level_in_mid_gap_eV": 4.14, "growth_for_these_energies": {"favours_the_defect": "most", "chemical_potentials_from_elements_at_0_K_eV": {"Rh": -1.96, "B": -0.24}, "in_equilibrium_with": ["the phases into which the crystal would decompose, in its place", "elemental As", "solid B₆As from the Materials Project", "solid RhAs₃ from the Materials Project"]}, "unpaired_electrons": {"+2": 0, "+1": 1, "0": 0, "-1": 1}}, "bader_charges": {"method": "Bader's partition of r²SCAN's density in our DFT code, on VASP's structures and spins, in units of e. They are usually much smaller than formal charges.", "by_the_cell's_charge": {"+2": {"guest": -0.19, "atom_that_it_replaces": 0.21, "nearest_neighbours": [{"element": "As", "count": 4, "mean_charge": -0.09, "in_the_perfect_crystal": -0.21}]}, "0": {"guest": -0.29, "atom_that_it_replaces": 0.21, "nearest_neighbours": [{"element": "As", "count": 4, "mean_charge": -0.12, "in_the_perfect_crystal": -0.21}]}, "−1": {"guest": -0.38, "atom_that_it_replaces": 0.21, "nearest_neighbours": [{"element": "As", "count": 4, "mean_charge": -0.13, "in_the_perfect_crystal": -0.21}]}}}, "second_code": {"method": "Our DFT code repeated the stable states in r²SCAN as single points on VASP's structures and spins, with its own PAW files and its own energies of the elements. It then searched each for a lower electronic state, with the spin free and the atoms held. The structures, the band edges, any change in a larger supercell and any hydrogen-like estimate are taken from the first calculation, so those aren't checked. For a localised carrier only the closed shell at its structure was repeated, since its energy is taken from that.", "levels_above_valence_band": {"(+1/0)": {"dft_eV": 0.74, "difference_as_percent_of_the_gap": -0.7}, "(0/−1)": {"VASP_eV": 1.52, "dft_eV": 1.52, "difference_as_percent_of_the_gap": -0.1}}, "formation_energy_from_the_elements_in_mid_gap": {"VASP_eV": 2.47, "dft_eV": 2.43, "difference_as_percent": -1.9}, "search_by_charge": {"+2": "It found no state more than 0.05 eV lower.", "0": "It found no state more than 0.05 eV lower.", "−1": "It found no state more than 0.05 eV lower."}}, "g0w0": {"method": "Our DFT code ran G₀W₀ from r²SCAN, without spin–orbit coupling, on the host's own cell, with a k-mesh of 5×5×5, and on the defect's closed shells, with the supercell's 54 sites and one k-point. A closed shell's quasiparticle gives the level with the atoms held, and our own code corrects that for the cell's size, taking its charge as a point. VASP's energy of the relaxation that follows is added where an electron leaves, and subtracted where one arrives. A level that takes several electrons at once is the mean of its steps. These levels weren't converged in the cell's size or checked against measurements, and a d or f level can depend strongly on the functional from which G₀W₀ starts.", "host's_gap_eV": 2.01, "levels": {"(0/−1)": {"r²SCAN's_level_as_percent_of_HSE06's_gap": 83, "G₀W₀'s_level_above_its_valence_band_eV": 1.56, "as_percent_of_its_gap": 78, "steps": [{"from_charge": 0, "to_charge": -1, "G₀W₀'s_level_with_the_atoms_held_eV": 1.83, "r²SCAN's_relaxation_energy_eV": 0.12, "change_in_a_larger_supercell_eV": -0.14}]}}}}, "HSE06": {"method": {"name": "HSE06 supercell at one k-point, with the atoms relaxed from where r²SCAN left them after a search in PBEsol, and corrected for its size, with r²SCAN's changes of energy in a larger supercell of 128 atoms at four k-points", "program": "Our DFT code, after the semilocal runs in VASP 6.6.1, with our own scripts for the search, the relaxations and the size correction", "known_error": "As it's run here, against 33 measured levels of 4d and 5d metals on a site (21 in Si or Ge), this method was 0.12 eV off on average, or 10% of the gap (32% at worst), and mostly too high, where guessing mid-gap is 26% off. Any that it didn't find in the gap (6) count as at its edge. That passed our mark. The tests of the method as it's run here weren't blind: the calculation, and our rules for which values count, were refined after results on those cases had been seen, though nothing was fitted to them. It usually binds a localised hole less deeply than the study in r²SCAN does."}, "values": {"host_band_gap_eV": 1.83, "stable_charges": [2, 1, 0, -1], "transition_levels": [{"charges": "+2/+1", "above_valence_band_eV": 0.01, "below_conduction_band_eV": 1.82}, {"charges": "+1/0", "above_valence_band_eV": 0.6, "below_conduction_band_eV": 1.22}, {"charges": "0/-1", "above_valence_band_eV": 1.47, "below_conduction_band_eV": 0.36}], "capture_of_a_carrier": {"charge_before": 1, "captures": "electron", "zero_phonon_line_eV": 1.22, "relaxation_energy_eV": 0.36, "mean_phonon_energy_meV": 32, "huang_rhys_factor": 11.3, "classical_barrier_to_nonradiative_capture_eV": 0.53, "emission_peak_if_radiative_eV": 0.87, "emission_width_at_300_K_eV": 0.34}}}, "DD-RSH-CAM": {"method": {"name": "DD-RSH-CAM supercell at one k-point, with the atoms relaxed from where r²SCAN left them after a search in PBEsol, and corrected for its size, with r²SCAN's changes of energy in a larger supercell of 128 atoms at four k-points", "program": "Our DFT code, after the semilocal runs in VASP 6.6.1, with our own scripts for the search, the relaxations and the size correction", "known_error": "As it's run here, against 31 measured levels of 4d and 5d metals on a site (21 in Si or Ge), this method was 0.17 eV off on average, or 13% of the gap (32% at worst), and mostly too high, where guessing mid-gap is 25% off. Any that it didn't find in the gap (6) count as at its edge. That passed our mark. It gave no value for 2 more. The tests of the method as it's run here weren't blind: the calculation, and our rules for which values count, were refined after results on those cases had been seen, though nothing was fitted to them. Localised holes have come out over 1 eV too deep, which for Li in MgO is over 150% of the measured depth."}, "values": {"host_band_gap_eV": 1.79, "stable_charges": [2, 1, 0, -1], "transition_levels": [{"charges": "+2/+1", "above_valence_band_eV": 0.05, "below_conduction_band_eV": 1.75}, {"charges": "+1/0", "above_valence_band_eV": 0.64, "below_conduction_band_eV": 1.16}, {"charges": "0/-1", "above_valence_band_eV": 1.48}]}}}, "formation_energy_from_the_elements_in_mid_gap": {"about": "The guest comes from its element at 0 K, and any atom that it replaces returns to its own, so no compound limits their chemical potentials. The Fermi level is in the middle of HSE06's gap, and each method has its own lowest charge there. The elements have r²SCAN's structures and magnetic orders in each method, but for weak moments and moves worth under 0.05 eV, and any change that r²SCAN found in a larger supercell is added in each. Unless it's noted otherwise, the r²SCAN and rev-vdW-DF2 values are VASP's, shifted by our DFT code's difference from it on single points in r²SCAN. The HSE06 value comes from the same code and supercells as its levels, with no dispersion forces. The rev-vdW-DF2 value comes from single points in VASP on r²SCAN's structures and spins, at each charge within 0.5 eV of the lowest in r²SCAN. HSE06's and rev-vdW-DF2's formation energies haven't been checked against measurements. HSE06's value rests on elemental Rh, and a hybrid is poorly suited to a metal with partly filled d bands.", "r²SCAN": {"program": "VASP, shifted towards our DFT code", "charge": 0, "energy_eV": 2.43}, "HSE06": {"program": "our DFT code", "charge": 0, "energy_eV": 2.11, "by_charge_with_fermi_level_at_valence_band_top_eV": {"+2": 1.5, "+1": 1.51, "0": 2.11, "−1": 3.58}}, "rev-vdW-DF2": {"program": "VASP, shifted towards our DFT code", "charge": 0, "energy_eV": 2.55}, "agreement": {"on_the_sign": "they agree", "spread_eV": 0.44, "spread_as_percent_of_the_mean_size": 19}}, "explaining_quantities": {"about": "These are for the first supercell, and the charges that came out stable, except those whose energy is only an estimate. Each functional relaxes from the last one's structure, and stops once it's predicted to gain under 8 meV more (16 in r²SCAN, after its first step), so distances may be a few hundredths of an Å off its own minimum, or still the last one's. One k-point can split bonds that should be equal, by as much as 6% for a soft centre in a narrow gap, and so a splitting of that size doesn't show a real distortion. A guest's move off its site may be false too. Orbitals are Kohn–Sham ones at the supercell's one k-point, which misses the band edges, and count from that functional's own valence-band top with no correction for the cell's charge, so they aren't transition levels. The nearest atoms needn't all be bonded.", "host_band_edges_on_r²SCAN's_structure_with_the_mean_potentials_aligned": {"r²SCAN": {"valence_band_top_eV": 0.0, "conduction_band_bottom_eV": 1.37}, "HSE06": {"valence_band_top_eV": -0.3, "conduction_band_bottom_eV": 1.52}}, "host_static_permittivity_in_r²SCAN_principal_values": [9.4, 9.4, 9.4], "r²SCAN": {"moments_and_shares": "within VASP's atomic spheres", "nearest_atoms_of_the_replaced_atom_Å": {"As": [2.07, 2.07, 2.08, 2.08]}, "by_charge": {"+2": {"no_atom_moved_in_this_functional": true, "nearest_atoms_Å": {"As": [2.29, 2.29, 2.31, 2.31]}, "guest_off_its_site_Å": 0.1, "largest_move_of_a_host_atom_Å": 0.28, "the_cell's_moment_μB": 0, "highest_filled_orbital": {"eV": -0.65, "percent_on_the_guest": 7}, "lowest_empty_orbital": {"eV": 0.24, "percent_on_the_guest": 46}}, "+1": {"nearest_atoms_Å": {"As": [2.28, 2.28, 2.28, 2.29]}, "guest_off_its_site_Å": 0.07, "largest_move_of_a_host_atom_Å": 0.25, "percent_of_the_trapped_carrier_on_the_guest": 48}, "0": {"no_atom_moved_in_this_functional": true, "nearest_atoms_Å": {"As": [2.24, 2.24, 2.31, 2.31]}, "guest_off_its_site_Å": 0.33, "largest_move_of_a_host_atom_Å": 0.36, "the_cell's_moment_μB": 0, "highest_filled_orbital": {"eV": 0.01, "percent_on_the_guest": 39}, "lowest_empty_orbital": {"eV": 1.26, "percent_on_the_guest": 40}}, "-1": {"no_atom_moved_in_this_functional": true, "nearest_atoms_Å": {"As": [2.29, 2.29]}, "largest_move_of_a_host_atom_Å": 0.35, "the_cell's_moment_μB": 1, "moment_on_the_guest_μB": 0.34, "highest_filled_orbital": {"eV": 1.13, "percent_on_the_guest": 41}, "lowest_empty_orbital": {"eV": 1.55, "percent_on_the_guest": 42}}}}, "HSE06": {"moments_and_shares": "Hirshfeld's and Voronoi's, in our DFT code", "nearest_atoms_of_the_replaced_atom_Å": {"As": [2.07, 2.07, 2.08, 2.08]}, "by_charge": {"+2": {"no_atom_moved_in_this_functional": true, "nearest_atoms_Å": {"As": [2.29, 2.29, 2.31, 2.31]}, "guest_off_its_site_Å": 0.1, "largest_move_of_a_host_atom_Å": 0.28, "the_cell's_moment_μB": 0, "highest_filled_orbital": {"eV": -0.71, "percent_on_the_guest": 4}, "lowest_empty_orbital": {"percent_on_the_guest": 33}}, "+1": {"no_atom_moved_in_this_functional": true, "nearest_atoms_Å": {"As": [2.29, 2.29, 2.29, 2.29]}, "guest_off_its_site_Å": 0.07, "largest_move_of_a_host_atom_Å": 0.26, "the_cell's_moment_μB": 1, "moment_on_the_guest_μB": 0.38, "highest_filled_orbital": {"eV": -0.11, "percent_on_the_guest": 25}, "lowest_empty_orbital": {"eV": 1.06, "percent_on_the_guest": 32}}, "0": {"no_atom_moved_in_this_functional": true, "nearest_atoms_Å": {"As": [2.24, 2.24, 2.31, 2.31]}, "guest_off_its_site_Å": 0.33, "largest_move_of_a_host_atom_Å": 0.36, "the_cell's_moment_μB": 0, "highest_filled_orbital": {"eV": -0.05, "percent_on_the_guest": 23}, "lowest_empty_orbital": {"eV": 1.76, "percent_on_the_guest": 27}}, "-1": {"nearest_atoms_Å": {"As": [2.27, 2.27]}, "guest_off_its_site_Å": 0.28, "largest_move_of_a_host_atom_Å": 0.33, "the_cell's_moment_μB": 1, "moment_on_the_guest_μB": 0.39, "highest_filled_orbital": {"eV": 1.08, "percent_on_the_guest": 27}, "lowest_empty_orbital": {"eV": 2.07, "percent_on_the_guest": 28}}}}, "DD-RSH-CAM": {"moments_and_shares": "Hirshfeld's and Voronoi's, in our DFT code", "nearest_atoms_of_the_replaced_atom_Å": {"As": [2.07, 2.07, 2.08, 2.08]}, "by_charge": {"+2": {"no_atom_moved_in_this_functional": true, "nearest_atoms_Å": {"As": [2.29, 2.29, 2.31, 2.31]}, "guest_off_its_site_Å": 0.1, "largest_move_of_a_host_atom_Å": 0.28, "the_cell's_moment_μB": 0, "highest_filled_orbital": {"eV": -0.69, "percent_on_the_guest": 4}, "lowest_empty_orbital": {"eV": 0.85, "percent_on_the_guest": 32}}, "+1": {"nearest_atoms_Å": {"As": [2.29, 2.29, 2.29, 2.3]}, "guest_off_its_site_Å": 0.06, "largest_move_of_a_host_atom_Å": 0.26, "the_cell's_moment_μB": 1, "moment_on_the_guest_μB": 0.41, "highest_filled_orbital": {"eV": -0.1, "percent_on_the_guest": 24}, "lowest_empty_orbital": {"eV": 1.18, "percent_on_the_guest": 32}}, "0": {"nearest_atoms_Å": {"As": [2.23, 2.23, 2.3, 2.3]}, "guest_off_its_site_Å": 0.33, "largest_move_of_a_host_atom_Å": 0.35, "the_cell's_moment_μB": 0, "highest_filled_orbital": {"eV": -0.11, "percent_on_the_guest": 21}, "lowest_empty_orbital": {"eV": 1.82, "percent_on_the_guest": 25}}, "-1": {"nearest_atoms_Å": {"As": [2.27]}, "guest_off_its_site_Å": 0.29, "largest_move_of_a_host_atom_Å": 0.33, "the_cell's_moment_μB": 1, "moment_on_the_guest_μB": 0.4, "highest_filled_orbital": {"eV": 1.04, "percent_on_the_guest": 25}, "lowest_empty_orbital": {"eV": 2.11, "percent_on_the_guest": 25}}}}}, "structure": {"host": {"relaxed_in": "r²SCAN", "relaxed_by": "our DFT code", "cell": {"a": 4.784}, "sites": [["B", "4a", 0, 0, 0], ["As", "4c", 0.25, 0.25, 0.25]], "starting_structure": "a measured one from the Crystallography Open Database"}, "defect_in_r²SCAN": {"supercell_vectors_Å": [[-7.177, 0.0, 7.177], [0.0, 7.177, 7.177], [-7.177, 7.177, 0.0]], "the_16_nearest_atoms_from_the_guest_by_charge_Å": {"+2": [["As", 1.36, 1.36, 1.25], ["As", -1.36, -1.36, 1.25], ["As", 1.3, -1.3, -1.4], ["As", -1.3, 1.3, -1.4], ["B", -2.42, 0.03, 2.31], ["B", 2.42, -0.03, 2.31], ["B", 0.03, -2.43, 2.32], ["B", -0.03, 2.43, 2.32], ["B", -2.41, 2.41, -0.1], ["B", 2.41, -2.41, -0.1], ["B", -2.42, -2.42, -0.15], ["B", 2.42, 2.42, -0.15], ["B", -0.03, -2.39, -2.51], ["B", -2.39, -0.04, -2.51], ["B", 0.03, 2.4, -2.51], ["B", 2.4, 0.04, -2.51]], "+1": [["As", 1.35, -1.37, -1.22], ["As", -1.36, 1.36, -1.22], ["As", 1.3, 1.3, 1.36], ["As", -1.3, -1.3, 1.36], ["B", 2.41, 0.0, -2.33], ["B", 0.0, 2.41, -2.34], ["B", -2.41, -0.01, -2.34], ["B", 0.0, -2.42, -2.34], ["B", 2.41, 2.41, 0.03], ["B", -2.41, -2.41, 0.03], ["B", 2.4, -0.02, 2.46], ["B", -2.41, 0.02, 2.46], ["B", -2.44, 2.43, 0.08], ["B", -0.01, 2.41, 2.47], ["B", 2.43, -2.44, 0.08], ["B", 0.01, -2.41, 2.47]], "0": [["As", 1.44, -1.45, -0.91], ["As", -1.44, 1.46, -0.91], ["As", -1.22, -1.22, 1.53], ["As", 1.22, 1.22, 1.53], ["B", -2.43, 0.03, -2.06], ["B", 2.43, -0.03, -2.06], ["B", -0.04, 2.44, -2.06], ["B", 0.04, -2.44, -2.06], ["B", -2.39, -2.39, 0.3], ["B", 2.39, 2.39, 0.3], ["B", 2.48, -2.48, 0.38], ["B", -2.48, 2.48, 0.38], ["B", 0.0, 2.38, 2.7], ["B", -2.38, 0.01, 2.7], ["B", 0.0, -2.38, 2.7], ["B", 2.38, 0.0, 2.7]], "-1": [["As", 1.42, -1.44, -1.0], ["As", -1.42, 1.44, -1.0], ["As", 1.19, 1.2, 1.54], ["As", -1.19, -1.2, 1.54], ["B", 2.43, -0.03, -2.1], ["B", -2.43, 0.03, -2.1], ["B", -0.03, 2.44, -2.1], ["B", 0.03, -2.44, -2.1], ["B", 2.37, 2.38, 0.3], ["B", -2.37, -2.38, 0.3], ["B", -2.45, 2.45, 0.33], ["B", 2.45, -2.45, 0.33], ["B", -2.38, 0.0, 2.7], ["B", 2.38, 0.0, 2.7], ["B", 0.0, 2.38, 2.7], ["B", 0.0, -2.38, 2.7]]}}}, "notes": {"on all the methods": ["Charges from +2 to −2 were calculated, in a supercell of 54 atoms whose images lie 10.1 Å apart. There, at one mean-value k-point, away from Γ, VASP relaxed 34 defect structures with PBEsol, and then, with r²SCAN, the best at each charge that the defect held. A relaxation stops, often at its first step in the second functional, once it is predicted to gain under 4 meV more in the first or 8 meV in the second (16 after its first step), and that gain is counted. One that runs out of steps may have up to 50 meV left. The size correction (after Kumagai and Oba) uses a static permittivity of 9.4. Of the structures in PBEsol, 16 began from random distortions, at charges of +2, +1, 0 and −1. Where PBEsol left other forms near the best there, the lowest few were relaxed in r²SCAN too. That stage found no clearly lower state that is counted.", "An electron that might trap itself beside it wasn't sought.", "Only the nearest neighbours are listed, so longer bonds may be left out.", "Every value leaves out spin–orbit coupling, which in r²SCAN narrows the host's gap by 0.07 eV (5%).", "The host was relaxed with its symmetry kept. On a coarser k-mesh that both codes took, VASP's gap with the supercell's PAW files differs from our DFT code's in HSE06 by +0.004 eV (+0.2%), and in DD-RSH-CAM by +0.047 eV (+2.6%). The conduction-band bottom is set by our DFT code's gap, so depths below it from VASP's cells would change by as much against VASP's own.", "DD-RSH-CAM's share of exact exchange comes from the electronic permittivity in r²SCAN, and wasn't made self-consistent. Fitted to the screening in the random-phase approximation on r²SCAN's bands, its inverse range is 1.37 Å⁻¹.", "The search can still miss a lower structure. In 91 settled defects of a random sample, twelve further random starting structures at each charge that they held lowered the least energy at some Fermi level by over 0.1 eV in 11, in r²SCAN's first supercell. The median of those falls was 0.4 eV (17% of the gap), and the largest 1.9 eV. Counting unstable charges too, 27 of 424 states fell by over 0.1 eV. This record's values include no such further random structures.", "To scale any error here, 0.1 eV is 5.5% of this crystal's gap in HSE06. The tests and other runs of ours that the methods' notes cite mostly used earlier builds of the programs."], "on r²SCAN": ["Aligned by the mean electrostatic potential, HSE06's valence-band top lies 0.30 eV below r²SCAN's, and its conduction-band bottom 0.15 eV above r²SCAN's, whose gap is 1.37 eV with the supercell's settings. Unless it is said below, a deep level stays put while those edges move, so its depth changes by that edge's shift.", "With r²SCAN, VASP also relaxed the states that are stable or nearly so in a larger supercell, of 128 atoms whose images lie 13.5 Å apart, and corrected them likewise. That changed their energies by −0.16 eV at +2, +0.05 eV at +1, +0.05 eV at +1 with the hole trapped, +0.38 eV at 0 and +0.23 eV at −1. In that cell they and the perfect crystal were last relaxed with four k-points in place of one, which by itself changed their energies by up to 0.26 eV, except that a state with a trapped or a widely spread carrier kept one, and takes that change from a state without it. The results include those changes, while the structures and the relaxation that follows a capture are the first cell's. Any other charge takes the change of the nearest one that was repeated without a trapped carrier. Counting from the valence-band top, the first cell alone gave (+1/0) at 0.43 eV; (0/−1) at 1.67 eV. A still larger cell might move (+1/0), (0/−1) and the formation energy by up to as much again, either way.", "The level (+2/+1) isn't settled, since if the localised hole comes out too deep, it comes out too near the valence band. The crossing (+2/0) doesn't depend on that, and lies 0.42 eV above the valence-band top. At the level (+1/0) the hole is localised on a single Rh (one with 4 As neighbours). Its energy is taken from the orbital that it empties, in the distorted cell with that orbital filled, since r²SCAN would spread it out, and moves with the valence-band top from r²SCAN to HSE06.", "At a charge of 0, it has 4 As at 2.24 to 2.31 Å, where B had 4 As at 2.07 Å, and lies 0.3 Å off the site. At a charge of +2, it has 4 As at 2.30 Å, where B had 4 As at 2.07 Å. At a charge of +1 the defect has the localised hole. 48% of its orbital is on one Rh, with 22% in all on two As nearby. The Rh's 4 bonds to As, of 2.24 to 2.31 Å, change by between −0.03 and +0.04 Å. The Rh moves 0.24 Å relative to those neighbours.", "These energies put the crystal 23 meV per atom above its competing phases of other formulas, which is within the functional's error, so it is taken as level with them, which narrows the chemical potentials' range or fixes them.", "The following capture's numbers are only for information, and aren't settled, since the carrier is loosely trapped, and in an earlier test in GaN such a one's emission came out 0.8 eV too low, or 23% of its gap. At a charge of +1 the defect can capture an electron from the conduction-band bottom, which frees 1.07 eV. The atoms then move, by 3.7 amu^½ Å in mass-weighted distance, and give 0.31 eV to phonons, so the emission peaks at 0.76 eV. By the forces that set off that motion, the phonons' mean energy is 29 meV, and so the Huang–Rhys factor is 11. That makes the band 0.22 eV wide at half its height in the cold, and 0.32 eV at 300 K. The two states' parabolas cross 0.46 eV up, which is the classical barrier to capture without light. Any error in HSE06's gap passes into these energies.", "Where Rh has a partly filled d or f shell, its levels are less sure, since r²SCAN misplaces such a shell.", "These numbers aren't settled, and are only for information. Counted from the valence-band top, the runs put the level (+2/+1) at 0.08 eV.", "In GaN, two holes that spread as far over their neighbours as this one still came out about 0.2 eV too deep, or 6% of its gap, in the larger supercell.", "The chemical potentials rest on energies at 0 K in r²SCAN, by our DFT code, of the elements, the host and any competing phases, each relaxed within its symmetry and searched for lower magnetic states in small cells. Those phases were picked from lists of known and predicted crystals by earlier calculations and learned potentials' estimates, so one may have been missed. Unmeasured cells that seem to be only the host with a little of the guest weren't counted."], "on HSE06": ["Our DFT code then relaxed the perfect cell and seven of the defect's structures in HSE06, on the same lattice. The perfect cell's atoms hardly moved. The valence-band top is the perfect cell's highest level, moved by HSE06's step from its k-point to the true top, and the gap of 1.8 eV is HSE06's by our DFT code.", "At each structure's end our DFT code searched for a lower electronic state, with the net spin free. The atoms were held in that search, so it can miss a state that is lower only once they have moved. For the states that count it found none more than 0.03 eV lower.", "With r²SCAN, VASP also relaxed the states that are stable or nearly so in a larger supercell, of 128 atoms whose images lie 13.5 Å apart, and corrected them likewise. That changed their energies by −0.16 eV at +2, +0.05 eV at +1, +0.38 eV at 0 and +0.23 eV at −1. In that cell they and the perfect crystal were last relaxed with four k-points in place of one, which by itself changed their energies by up to 0.26 eV, except that a state with a trapped or a widely spread carrier kept one, and takes that change from a state without it. HSE06 wasn't run in that cell, and its energies at those charges are given the same changes. A still larger cell might move a level by up to as much again, either way. Any other charge takes the change of the nearest one that was repeated without a trapped carrier. Where its own hole is spread and not trapped, that state takes the change of the one without it.", "As the Fermi level rises through the gap, the defect's charge goes from +2 to +1, then 0, then −1. (+2/+1) lies 0.01 eV above the valence-band top and 1.82 eV below the conduction-band bottom. (+1/0) lies 0.60 eV above the valence-band top and 1.22 eV below the conduction-band bottom. (0/−1) lies 1.47 eV above the valence-band top and 0.36 eV below the conduction-band bottom.", "Counting from the valence-band top, the study from r²SCAN's energies, in the same gap, has (+2/+1) unsettled at 0.08 eV; (+1/0) at 0.76 eV; (0/−1) at 1.52 eV. That study's energy at a charge of +1 isn't plain r²SCAN's, whose self-interaction tends to spread a carrier. The trapped hole's energy is taken from its orbital, as calculated in the same structure without that carrier.", "At a charge of 0, it has 4 As at 2.24 to 2.31 Å, where B had 4 As at 2.07 Å, and lies 0.3 Å off the site. At a charge of +1, with one unpaired electron and 38% of the atoms' spin on one Rh, it has 4 As at 2.29 Å, where B had 4 As at 2.07 Å. At a charge of +2, it has 4 As at 2.30 Å, where B had 4 As at 2.07 Å.", "The defect's own relaxation in HSE06 gained 0.00 eV at +2, 0.00 eV at +1, 0.00 eV at 0, 0.01 eV at −1 and 0.01 eV at −2. With self-interaction taken out, the study in r²SCAN traps a hole 0.76 eV from the valence-band top, at a charge of +1. Methods can differ by half an eV or more on such a carrier, even on one structure.", "At a charge of +1 the defect can capture an electron from the conduction-band bottom, which frees 1.22 eV. The atoms then move, by 3.6 amu^½ Å in mass-weighted distance, and give 0.36 eV to phonons, so the emission peaks at 0.87 eV. By the forces that set off that motion, the phonons' mean energy is 32 meV, and so the Huang–Rhys factor is 11. That makes the band 0.25 eV wide at half its height in the cold, and 0.34 eV at 300 K. The two states' parabolas cross 0.53 eV up, which is the classical barrier to capture without light. Any error in HSE06's gap passes into these energies. Stiff modes rule the phonons' mean energy, so the Huang–Rhys factor is a lower bound. This isn't the light of a transition within Rh's own d or f shells, which wasn't calculated. This hybrid's light, as it's calculated here, wasn't checked against measurement. This capture's relaxation rests on one k-point in the first supercell, and has no usable check on more. ", "Where Rh has a partly filled d or f shell, its levels are less sure, since its starting structures and spins come from semilocal functionals, and a hybrid too can misplace such a shell. That near the valence-band top, and at so high a charge, (+2/+1) may not lie in the gap at all, given the error of the correction for the cell's size."], "on DD-RSH-CAM": ["Our DFT code then relaxed the perfect cell and seven of the defect's structures in DD-RSH-CAM, on the same lattice. The perfect cell's atoms hardly moved. The valence-band top is the perfect cell's highest level, moved by DD-RSH-CAM's step from its k-point to the true top, and the gap of 1.8 eV is DD-RSH-CAM's by our DFT code. DD-RSH-CAM's share of exact exchange falls from 100% at short range to 11% at long range, which is the inverse of the crystal's electronic permittivity, and is half way between at 0.3 Å.", "At each structure's end our DFT code searched for a lower electronic state, with the net spin free. The atoms were held in that search, so it can miss a state that is lower only once they have moved. For the states that count it found none more than 0.03 eV lower.", "With r²SCAN, VASP also relaxed the states that are stable or nearly so in a larger supercell, of 128 atoms whose images lie 13.5 Å apart, and corrected them likewise. That changed their energies by −0.16 eV at +2, +0.05 eV at +1, +0.38 eV at 0 and +0.23 eV at −1. In that cell they and the perfect crystal were last relaxed with four k-points in place of one, which by itself changed their energies by up to 0.26 eV, except that a state with a trapped or a widely spread carrier kept one, and takes that change from a state without it. DD-RSH-CAM wasn't run in that cell, and its energies at those charges are given the same changes. A still larger cell might move a level by up to as much again, either way. Any other charge takes the change of the nearest one that was repeated without a trapped carrier. Where its own hole is spread and not trapped, that state takes the change of the one without it.", "Counting from the valence-band top, the study from r²SCAN's energies, in HSE06's gap of 1.8 eV, has (+2/+1) unsettled at 0.08 eV; (+1/0) at 0.76 eV; (0/−1) at 1.52 eV. That puts (+1/0) 1.07 eV and (0/−1) 0.30 eV below HSE06's conduction-band bottom. That study's energy at a charge of +1 isn't plain r²SCAN's, whose self-interaction tends to spread a carrier. The trapped hole's energy is taken from its orbital, as calculated in the same structure without that carrier.", "At a charge of 0, it has 4 As at 2.23 to 2.30 Å, where B had 4 As at 2.07 Å, and lies 0.3 Å off the site. At a charge of +1, with one unpaired electron and 40% of the atoms' spin on one Rh, it has 4 As at 2.30 Å, where B had 4 As at 2.07 Å. At a charge of +2, it has 4 As at 2.30 Å, where B had 4 As at 2.07 Å.", "The defect's own relaxation in DD-RSH-CAM gained 0.00 eV at +2, 0.01 eV at +1, 0.00 eV at 0, 0.01 eV at −1 and 0.01 eV at −2. With self-interaction taken out, the study in r²SCAN traps a hole 0.76 eV from the valence-band top, at a charge of +1. Methods can differ by half an eV or more on such a carrier, even on one structure.", "The atoms then move, by 3.8 amu^½ Å in mass-weighted distance, and give 0.39 eV to phonons, so the emission peaks at 0.77 eV. By the forces that set off that motion, the phonons' mean energy is 31 meV, and so the Huang–Rhys factor is 13. That makes the band 0.26 eV wide at half its height in the cold, and 0.36 eV at 300 K. The two states' parabolas cross 0.37 eV up, which is the classical barrier to capture without light. Any error in DD-RSH-CAM's gap passes into these energies. Stiff modes rule the phonons' mean energy, so the Huang–Rhys factor is a lower bound. This isn't the light of a transition within Rh's own d or f shells, which wasn't calculated. This hybrid's light, as it's calculated here, wasn't checked against measurement. This capture's relaxation rests on one k-point in the first supercell, and has no usable check on more. ", "Where Rh has a partly filled d or f shell, its levels are less sure, since its starting structures and spins come from semilocal functionals, and a hybrid too can misplace such a shell. That near the valence-band top, and at so high a charge, (+2/+1) may not lie in the gap at all, given the error of the correction for the cell's size."]}, "run_times": ["HSE06 single point, with a search for lower states, in our DFT code, 2 runs (54 atoms): 96 to 106 s each on 8 vCPUs (AMD EPYC, Intel Xeon).", "HSE06 relaxation, with a search for lower states, in our DFT code, 8 runs (54 atoms): 50 to 971 s each on 8 vCPUs (AMD EPYC, Intel Xeon).", "HSE06 band edges of the host in our DFT code (2 atoms): 7 s on 16 vCPUs (AMD EPYC).", "DD-RSH-CAM single point, with a search for lower states, in our DFT code, 2 runs (54 atoms): 122 to 250 s each on 8 vCPUs (AMD EPYC, Intel Xeon).", "DD-RSH-CAM relaxation, with a search for lower states, in our DFT code, 8 runs (54 atoms): 62 to 802 s each on 8 vCPUs (AMD EPYC, Intel Xeon).", "DD-RSH-CAM band edges of the host in our DFT code (2 atoms): 8 s on 16 vCPUs (AMD EPYC).", "HSE06 single point of a reference in our DFT code, 2 runs (1 to 12 atoms): 16 to 17 s each on 8 vCPUs (AMD EPYC).", "r²SCAN single point, with a search for lower states, in our DFT code, 5 runs (54 atoms): 23 to 146 s each on 8 vCPUs (AMD EPYC, Intel Xeon).", "r²SCAN single point of a reference in our DFT code, 2 runs (1 to 12 atoms): 4 to 5 s each on 8 vCPUs (AMD EPYC).", "G₀W₀ of the host in our DFT code (2 atoms): 28 s on 16 vCPUs (Intel Xeon).", "G₀W₀ of a doped supercell in our DFT code (54 atoms): 32 s on 16 vCPUs (AMD EPYC)."]}